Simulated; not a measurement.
{"formula": "Sr2FeO4", "space_group": "P2_1/c", "property": "effective masses", "method": {"name": "r²SCAN+U without spin–orbit coupling or phonons, as the bare bands' conductivity masses, averaged over each edge's carriers at 300 K", "program": "The DFT code and BoltzTraP2 26.3.1"}, "notes": ["A carrier's mass is the harmonic mean over directions.", "The distance to the next band is the least at one k-point, among the states within 0.1 eV of the edge.", "The masses are averaged over magnetic domains.", "The moments are held in their order, which a real crystal may have lost at 300 K. Another order, even of nearly the same energy, can halve or double a heavy mass.", "Values are capped at 50 mₑ. A heavier mass is only rough, and the interpolation's noise can make it far too light.", "These masses can depend strongly on the U, and with the same U two codes differed by a quarter in one of our tests. Real carriers in such a crystal may hop as small polarons, which are left out.", "The remaining notes are on the crystal's structure and ground state.", "In our tests on oxides, the gap in r²SCAN with a U missed measured ones by 0.5 eV on average, and was about as often too wide as too narrow.", "r²SCAN+U can choose the wrong magnetic order, or give one to a crystal that really has none."], "caution": "Some of these results are doubtful; see the notes after them.", "structure": {"cell": {"a": 6.024, "b": 7.29, "c": 10.713, "beta": 117.36}, "sites": [["Sr", "4e", 0.0098, 0.0084, 0.3012], ["Sr", "4e", 0.3047, 0.6513, 0.5702], ["Fe", "4e", 0.351, 0.2204, 0.5852], ["O", "4e", 0.1293, 0.1728, 0.1294], ["O", "4e", 0.2771, 0.1537, 0.926], ["O", "4e", 0.2822, 0.5146, 0.0872], ["O", "4e", 0.3152, 0.7339, 0.8215]], "relaxed_in": "r²SCAN+U (U = 2.5 eV on Fe)", "starting_structure": "a guess, made by putting other elements into another crystal's structure, and relaxing or resizing it with learned potentials"}, "values": {"electron_mass_mₑ": 23, "electron_masses_by_direction_mₑ": {"at 8° from the normal to the ab plane": 11, "along b": 49, "at 8° from a": "over 50"}, "electron_density_of_states_mass_mₑ": 10, "effective_density_of_conduction_states_at_300_K_per_cm3": 8.2e+20, "distance_to_the_next_conduction_band_of_its_spin_eV": 0.0, "hole_mass_mₑ": 15, "hole_masses_by_direction_mₑ": {"along b": 11, "at 6° from a": 12, "at 6° from the normal to the ab plane": "over 50"}, "hole_density_of_states_mass_mₑ": 10, "effective_density_of_valence_states_at_300_K_per_cm3": 8.3e+20, "distance_to_the_next_valence_band_of_its_spin_eV": 0.0}, "ground_state": {"method": "r²SCAN+U", "program": "dft", "energy_above_hull_meV_per_atom": 86, "magnetic_order": "antiferromagnetic"}, "notes_on_the_results": {"notes": ["Electrons: 10.7 mₑ at 8° from the normal to the ab plane, 49.3 along b and 70 at 8° from a, with a harmonic mean of 23.5. Their density-of-states mass, with all bands and valleys, is 10.2 mₑ. At the edge's own wavevector, the next band of its spin lies 0.09 eV higher. Among the states within 0.1 eV of the edge, that vertical distance falls to zero.", "Holes: 10.8 mₑ along b, 12.0 at 6° from a and 52 at 6° from the normal to the ab plane, with a harmonic mean of 15.4. Their density-of-states mass, with all bands and valleys, is 10.3 mₑ. At the edge's own wavevector, the next band of its spin lies 0.09 eV lower. Among the states within 0.1 eV of the edge, that vertical distance falls to zero.", "The gap of these bands, 1.13 eV, is well under HSE06's, 2.43, but HSE06 can overstate the gaps of such compounds, so either may be the nearer.", "The magnetic cell is twice as large as the crystal's primitive cell. That folds the bands, so the next band can be the same one, brought from another wavevector.", "The remaining notes are on the crystal's structure and ground state.", "The crystal lies 86 meV per atom above another structure of this formula, one from the Materials Project in space group I4/mmm."], "on_the_method": {"known_error": "We have no test on magnets or on bands as narrow as its electrons' and holes', whose masses depend strongly on the functional and the U, and whose real carriers often hop as small polarons."}}, "run_times": {"this_property": ["r²SCAN+U single point with band energies, 7 runs (56 atoms, 48 k-points, spin-polarised): from 98 s (bands at 1 k-point) to 9.4 min (bands at 160 k-points) on 16 vCPUs (Intel Xeon), summing to 36 min.", "BoltzTraP2, band interpolation and Boltzmann transport (56 atoms, 24 bands, 188 irreducible k-points): 8 s on 4 vCPUs (Intel Xeon).", "Together these used 9.6 vCPU-hours."]}}